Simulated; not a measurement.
{"formula": "Mg3Pd2Sn2", "space_group": "C2/m", "property": "orbital make-up of the electronic states", "method": {"name": "r²SCAN, with Löwdin's projections of the states", "program": "our DFT code", "known_error": "In our tests on 61 crystals, our DFT code and VASP agreed within 0.05 eV on a centre and 1 point on a share nine times in ten, but another choice of orbitals often changes a share by 10 to 60% of itself, and typically moves a centre by 0.1 eV, or by 0.3 for an early metal's d and 0.7 for a metal's p."}, "notes": ["Our DFT code projects the states on free atoms' orbitals, made orthogonal by Löwdin's method, and our own script averages over energy, so counts and shares are approximate.", "A shell's centre is the mean energy of the middle 80% of its filled states, over all its element's atoms, and its marks are the means around their 10% and 90% points. Its count includes its share of the bonds, so a formally empty shell has one too.", "Energies are from the Fermi level, and states are counted down to −12 eV, or −17 for Sn 5s and Sn 5p. A shell may have gaps between its marks, so its centre is a mean and needn't be a level. Weight in a distant band can pull a mark far out, and the centre too.", "Densities of states are of both spins, and are converged to about 5%, except beside narrow peaks and in dips. Those at the Fermi level are averaged over about 0.1 eV, so beside a steep edge they take in its tail.", "The rest of the states lies in shells that aren't named, such as most elements' outer s, or in no orbital, as between the atoms. Most metals' empty p shells aren't projected on, so their neighbours' counts and shares take in part of that weight.", "These states are calculated without spin–orbit coupling, which would split Sn 5p."], "values": {"filled_shells": {"Pd 4d": {"electrons_per_atom": 9.5, "centre_eV": -3.84, "lower_mark_eV": -5.0, "upper_mark_eV": -2.6}, "Sn 5s": {"electrons_per_atom": 1.6, "centre_eV": -7.95, "lower_mark_eV": -9.7, "upper_mark_eV": -2.6}, "Sn 5p": {"electrons_per_atom": 3.5, "centre_eV": -3.31, "lower_mark_eV": -5.8, "upper_mark_eV": -0.8}}, "states_at_the_fermi_level_per_eV_per_atom": 0.29, "mean_states_per_eV_per_atom_in_ranges_from_the_fermi_level": {"−1.5 to 0 eV": 0.29, "−0.3 to 0 eV": 0.26, "0 to 0.3 eV": 0.3, "0 to 1.5 eV": 0.35}, "shares_at_the_fermi_level_percent": {"Sn 5p": 44, "Pd 4d": 16, "Sn 5s": 6, "the rest": 35}, "states_at_the_fermi_level_per_eV_per_atom_of_its_element": {"Pd 4d": 0.16, "Sn 5s": 0.059, "Sn 5p": 0.44}}, "structure": {"cell": {"a": 8.444, "b": 4.46, "c": 7.932, "beta": 113.97}, "sites": [["Mg", "2a", 0, 0, 0], ["Mg", "4i", 0.1269, 0, 0.4066], ["Pd", "4i", 0.2965, 0, 0.7802], ["Sn", "4i", 0.3799, 0, 0.2007]], "relaxed_in": "r²SCAN", "starting_structure": "a calculated one from the Alexandria database"}, "ground_state": {"method": "r²SCAN", "program": "our DFT code", "energy_above_hull_meV_per_atom": 59, "magnetic_order": "none"}, "notes_on_the_results": {"notes": ["Within 1.5 eV of the Fermi level the density of states, per eV and atom and averaged over about 0.1 eV, is highest (0.44) at the lower end of that range. Within 1.5 eV of the Fermi level it is lowest (0.22) at −0.60 eV."]}, "run_times": {"this_property": ["Our DFT code, r²SCAN single point with density of states (7 atoms, 10×10×10 k-mesh, 18×18×18 k-mesh for the density of states): 57 s on 16 vCPUs (AMD EPYC)."]}}